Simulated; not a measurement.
{"formula": "CaAu4Al3", "space_group": "P4/mmm", "property": "orbital make-up of the electronic states", "method": {"name": "r²SCAN, with Löwdin's projections of the states", "program": "our DFT code", "known_error": "In our tests on 61 crystals, our DFT code and VASP agreed within 0.05 eV on a centre and 1 point on a share nine times in ten, but another choice of orbitals often changes a share by 10 to 60% of itself, and typically moves a centre by 0.1 eV, or by 0.3 for an early metal's d and 0.7 for a metal's p."}, "notes": ["Our DFT code projects the states on free atoms' orbitals, made orthogonal by Löwdin's method, and our own script averages over energy, so counts and shares are approximate.", "A shell's centre is the mean energy of the middle 80% of its filled states, over all its element's atoms, and its marks are the means around their 10% and 90% points. Its count includes its share of the bonds, so a formally empty shell has one too.", "Energies are from the Fermi level, and states are counted down to −12 eV, or −17 for Al 3p. A shell may have gaps between its marks, so its centre is a mean and needn't be a level. Weight in a distant band can pull a mark far out, and the centre too.", "Densities of states are of both spins, and are converged to about 5%, except beside narrow peaks and in dips. Those at the Fermi level are averaged over about 0.1 eV, so beside a steep edge they take in its tail.", "The rest of the states lies in shells that aren't named, such as most elements' outer s, or in no orbital, as between the atoms. Most metals' empty p shells aren't projected on, so their neighbours' counts and shares take in part of that weight.", "The empty d shell of Ca is projected on for the shares, and not for the counts.", "The d shell of Ca is wide enough to take in part of the neighbours' states, so its weight at the Fermi level can be too high.", "These states are calculated without spin–orbit coupling, which would split Au 5d."], "values": {"filled_shells": {"Au 5d": {"electrons_per_atom": 9.6, "centre_eV": -5.23, "lower_mark_eV": -6.6, "upper_mark_eV": -3.7}, "Al 3p": {"electrons_per_atom": 2.5, "centre_eV": -3.45, "lower_mark_eV": -7.1, "upper_mark_eV": -0.5}}, "states_at_the_fermi_level_per_eV_per_atom": 0.34, "mean_states_per_eV_per_atom_in_ranges_from_the_fermi_level": {"−1.5 to 0 eV": 0.37, "−0.3 to 0 eV": 0.35, "0 to 0.3 eV": 0.33, "0 to 1.5 eV": 0.35}, "shares_at_the_fermi_level_percent": {"Al 3p": 50, "Au 5d": 13, "Ca 3d": 12, "the rest": 25}, "states_at_the_fermi_level_per_eV_per_atom_of_its_element": {"Ca 3d": 0.33, "Au 5d": 0.09, "Al 3p": 0.45}}, "structure": {"cell": {"a": 4.396, "c": 8.127}, "sites": [["Ca", "1a", 0, 0, 0], ["Au", "4i", 0, 0.5, 0.3189], ["Al", "1b", 0, 0, 0.5], ["Al", "2h", 0.5, 0.5, 0.1599]], "relaxed_in": "r²SCAN", "starting_structure": "a calculated one from the Alexandria database"}, "ground_state": {"method": "r²SCAN", "program": "our DFT code", "energy_above_hull_meV_per_atom": 111, "magnetic_order": "none"}, "notes_on_the_results": {"notes": ["Within 1.5 eV of the Fermi level the density of states, per eV and atom and averaged over about 0.1 eV, is highest (0.44) at −0.90 eV. Within 1.5 eV of the Fermi level it is lowest (0.30) at +1.35 eV."]}, "run_times": {"this_property": ["Our DFT code, r²SCAN single point with density of states, 2 runs (8 atoms, 320 k-points, 1,800-point k-mesh for the density of states): 15 to 20 s each on 16 vCPUs (Intel Xeon).", "Of these, the runs added for the analysis of the shells (methods run: r²SCAN) used 5.3 vCPU-minutes.", "Of these, the runs added for the analysis of the Fermi level (methods run: r²SCAN) used 4.0 vCPU-minutes.", "A calculation may also rest on runs that weren't added for it."]}}